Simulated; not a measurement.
{"series": "On chlorides, heavier halides and chlorinated surfaces, a metal atom takes as many OCH₃ as its valence", "what_changes": "the surface", "about": "These values are gathered from the members' own records, and the series may have further members that aren't given here. A pair of members is compared in the methods that have both. The methods disagree on it if two put it in opposite orders, each by more than any stated margin, and it's otherwise too close to tell if one is within that margin. Signs are counted likewise. A percentage is null where the mean size is within the margin. Agreement between methods doesn't show that they're right.", "quantities": [{"quantity": "the energy to take up the last ligand from its acid, in eV"}, {"quantity": "the energy for the atom to leave with its ligands, in eV"}, {"quantity": "the energy of the whole removal from this site, in eV"}, {"quantity": "the energy of the whole removal from the bulk crystal, in eV", "methods_and_checks": ["A model of a step in thermal atomic layer etching. Materials and reagents are varied systematically, so this pair needn't be a known or workable etch. Each value is the energy of its equation's right side less the left, so a large positive one is a very unfavourable step. What isn't in square brackets is a gas. Each gas is the one written molecule, though some would condense or form dimers, as those of Al and Ga do strongly. Plane-wave PAW DFT, with no zero-point terms. Learned potentials proposed the structures, r²SCAN+rVV10 converged them, and any other method is a single point on those. RPBE has no dispersion term, so can put a state that dispersion binds, as it does a large adsorbed molecule, far too high. This sort missed our check against the temperatures at which chlorosilanes and TiCl₄ begin to etch fluoride powders, which tests only an order. Over 17 cases, the energy of an atom's whole removal from one flat face in r²SCAN+rVV10 put 28 of 38 like pairs (74%) in the measured order, where the mark was 75% and chance gives 50%. Those cases rest on seven slabs, and no other ligand or sort of surface was tested. With two or more ligands on the atom, one search alone can miss a far lower form. "], "members": [{"member": "AgCl(100)", "note": "[Ag's share of the crystal] + CH₃OH → Ag(OCH₃) + HCl. It doesn't depend on the face. Its own record lists a doubt.", "r²SCAN+rVV10": 4.04, "HSE06-D3(BJ)": 4.08, "rev-vdW-DF2": 3.43, "RPBE": 2.47, "ωB97M-V": 4.03}, {"member": "CoCl₂(10-14)", "note": "[Co's share of the crystal] + 2 CH₃OH → Co(OCH₃)₂ + 2 HCl. It doesn't depend on the face.", "r²SCAN+rVV10": 3.74, "HSE06-D3(BJ)": 4.02, "rev-vdW-DF2": 3.1, "RPBE": 2.16, "ωB97M-V": 4.03}, {"member": "CoCl₂(10-14) with one added CoCl₂ unit", "note": "[Co's share of the crystal] + 2 CH₃OH → Co(OCH₃)₂ + 2 HCl. It doesn't depend on the face.", "r²SCAN+rVV10": 3.74, "HSE06-D3(BJ)": 4.02, "rev-vdW-DF2": 3.1, "RPBE": 2.16, "ωB97M-V": 4.03}, {"member": "CuCl(110)", "note": "[Cu's share of the crystal] + CH₃OH → Cu(OCH₃) + HCl. It doesn't depend on the face. Its own record lists a doubt.", "r²SCAN+rVV10": 3.95, "HSE06-D3(BJ)": 4.03, "rev-vdW-DF2": 3.39, "RPBE": 2.58, "ωB97M-V": 3.8}, {"member": "CuCl₂(001)", "note": "[Cu's share of the crystal] + 2 CH₃OH → Cu(OCH₃)₂ + 2 HCl. It doesn't depend on the face.", "r²SCAN+rVV10": 3.37, "HSE06-D3(BJ)": 3.7, "rev-vdW-DF2": 2.78, "RPBE": 1.87}, {"member": "LaCl₃(10-10)", "note": "[La's share of the crystal] + 3 CH₃OH → La(OCH₃)₃ + 3 HCl. It doesn't depend on the face.", "r²SCAN+rVV10": 5.32, "HSE06-D3(BJ)": 5.56, "rev-vdW-DF2": 4.73, "RPBE": 3.22, "ωB97M-V": 5.62}, {"member": "MgCl₂(10-14)", "note": "[Mg's share of the crystal] + 2 CH₃OH → Mg(OCH₃)₂ + 2 HCl. It doesn't depend on the face.", "r²SCAN+rVV10": 4.47, "HSE06-D3(BJ)": 4.61, "rev-vdW-DF2": 4.04, "RPBE": 3.31, "ωB97M-V": 4.46}, {"member": "MnCl₂(10-14)", "note": "[Mn's share of the crystal] + 2 CH₃OH → Mn(OCH₃)₂ + 2 HCl. It doesn't depend on the face.", "r²SCAN+rVV10": 4.06, "HSE06-D3(BJ)": 4.33, "rev-vdW-DF2": 3.42, "RPBE": 2.55, "ωB97M-V": 4.39}, {"member": "NiCl₂(10-14)", "note": "[Ni's share of the crystal] + 2 CH₃OH → Ni(OCH₃)₂ + 2 HCl. It doesn't depend on the face.", "r²SCAN+rVV10": 4.02, "HSE06-D3(BJ)": 4.12, "rev-vdW-DF2": 3.12, "RPBE": 2.16, "ωB97M-V": 4.2}, {"member": "NiCl₂(10-14) with one added NiCl₂ unit", "note": "[Ni's share of the crystal] + 2 CH₃OH → Ni(OCH₃)₂ + 2 HCl. It doesn't depend on the face.", "r²SCAN+rVV10": 4.02, "HSE06-D3(BJ)": 4.12, "rev-vdW-DF2": 3.12, "RPBE": 2.16, "ωB97M-V": 4.2}, {"member": "α-PdCl₂(110)", "note": "[Pd's share of the crystal] + 2 CH₃OH → Pd(OCH₃)₂ + 2 HCl. The Pd ion's spin changes, on which methods differ much. It doesn't depend on the face.", "r²SCAN+rVV10": 4.2, "HSE06-D3(BJ)": 4.46, "rev-vdW-DF2": 3.8, "RPBE": 2.65}, {"member": "δ-ZnCl₂(100)", "note": "[Zn's share of the crystal] + 2 CH₃OH → Zn(OCH₃)₂ + 2 HCl. It doesn't depend on the face.", "r²SCAN+rVV10": 3.7, "HSE06-D3(BJ)": 3.84, "rev-vdW-DF2": 3.23, "RPBE": 2.49, "ωB97M-V": 3.74}], "agreement": {"margin": 0.03, "all methods but RPBE": {"on_each_member's_sign": {"agree": 12, "disagree": 0}, "on_each_pair's_order": {"agree": 46, "disagree": 10, "too_close_to_tell": 10}}, "all methods": {"on_each_member's_sign": {"agree": 12, "disagree": 0}, "on_each_pair's_order": {"agree": 43, "disagree": 12, "too_close_to_tell": 11}}, "HSE06-D3(BJ) against r²SCAN+rVV10": {"on_each_member's_sign": {"agree": 12, "disagree": 0}, "on_each_pair's_order": {"agree": 59, "disagree": 0, "too_close_to_tell": 7}, "mean_difference": 0.188, "mean_absolute_difference_as_percent_of_the_mean_size": 4.6, "mean_absolute_difference_in_changes_between_members_as_percent_of_their_mean_size": 22.6}, "rev-vdW-DF2 against r²SCAN+rVV10": {"on_each_member's_sign": {"agree": 12, "disagree": 0}, "on_each_pair's_order": {"agree": 50, "disagree": 6, "too_close_to_tell": 10}, "mean_difference": -0.614, "mean_absolute_difference_as_percent_of_the_mean_size": 15.2, "mean_absolute_difference_in_changes_between_members_as_percent_of_their_mean_size": 34.3}, "ωB97M-V against r²SCAN+rVV10": {"on_each_member's_sign": {"agree": 10, "disagree": 0}, "on_each_pair's_order": {"agree": 36, "disagree": 2, "too_close_to_tell": 7}, "mean_difference": 0.144, "mean_absolute_difference_as_percent_of_the_mean_size": 4.3, "mean_absolute_difference_in_changes_between_members_as_percent_of_their_mean_size": 40.5}, "RPBE against r²SCAN+rVV10": {"on_each_member's_sign": {"agree": 12, "disagree": 0}, "on_each_pair's_order": {"agree": 47, "disagree": 8, "too_close_to_tell": 11}, "mean_difference": -1.57, "mean_absolute_difference_as_percent_of_the_mean_size": 38.8, "mean_absolute_difference_in_changes_between_members_as_percent_of_their_mean_size": 60.5}}}]}